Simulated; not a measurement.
{"material": "amorphous Hf₆₆Si₃₄ oxide", "family": "amorphous high-κ oxides", "design": {"base": "Hf", "second": "Si", "second_percent": 34, "third": null, "third_percent": 0, "fourth": null, "fourth_percent": 0, "nitrogen": 0}, "nominal_atomic_percent": {"Hf": 22.0, "O": 66.67, "Si": 11.33}, "method": "One cell of this glass, which learned potentials quenched from the melt and DFT then relaxed. One cell's values scatter about the glass's. Springs kept the hot anions from pairing. So fast a quench leaves more disorder than a real glass has, and the composition may really crystallise or unmix. VASP then calculated the cells in r²SCAN+rVV10 at one k-point, without spin. A cell counts as relaxed if no force is over 0.15 eV/Å. A learned potential proposes how the ions follow a strain or a field, and directions in which it slides are pinned. That can leave one cell's modulus a fifth too high. The moduli are Voigt's averages, an upper bound. Neighbours are counted within 1.32 times the cation's usual distance to its three nearest anions, and their means are over the cations. The mean bond length averages each kind of bond's median. The formation energy is from the elements' crystals and molecules, whose runs had their own cutoff and k-meshes, with no correction. The electrons' responses are plain r²SCAN's. The spectrum is of independent electrons on a finer mesh, with the empty bands raised by HSE06's shift. Tauc's line is fitted where α is 30,000 to 200,000 per cm, and no gap is given where it ends well below the cells' lowest transitions. The index is at 633 nm, from ε∞ in a finite field, with that spectrum's dispersion.", "check_against_measurements": {"summary": "Against measurements on dense films and bulk glasses of oxides and oxynitrides, this method's mean error, and its root-mean-square error in a change, were: density 1% low and 5% (45 cases); Young's modulus 18% low and 21% (29 cases); index 1% high and 3% (34 cases); dielectric constant κ 3% low and 37% (76 cases); Tauc gap 13% low and 23% (31 cases, and 1 with no value). Over amorphous materials of all sorts, they were 1% high and 2% for 50 bond lengths, and 1% high and 13% for 53 coordination numbers. No formation energy or thermal conductivity was compared.", "properties": {"density": {"bar": "met", "least_change_taken_as_resolved": "12%"}, "Young's modulus": {"bar": "missed, with an error in a change of 21% (23% among films), against a bar of 11% and 64% for predicting no change", "least_change_taken_as_resolved": "26%"}, "refractive index": {"bar": "missed, with an error in a change of 4.1% among films, against a bar of 3.5% and 19% for predicting no change", "least_change_taken_as_resolved": "7%"}, "dielectric constant κ": {"bar": "missed, with an error in a change of 37% (45% among films), against a bar of 15% and 90% for predicting no change", "least_change_taken_as_resolved": "57%"}, "Tauc gap": {"bar": "missed, with an error in a change of 23%, against a bar of 9% and 39% for predicting no change", "least_change_taken_as_resolved": "26%"}, "mean bond length": {"bar": "missed, with an error in a change of 2.7% among films, against a bar of 2% and 22% for predicting no change", "least_change_taken_as_resolved": "4%"}, "mean coordination number": {"bar": "missed, with an error in a change of 13% (15% among films), against a bar of 10% and 69% for predicting no change", "least_change_taken_as_resolved": "17%"}}}, "atoms_in_the_cell": {"Hf": 22, "O": 66, "Si": 11}, "density_g_per_cm3": 7.182, "youngs_modulus_gpa": 130.335, "mean_coordination": 5.485, "mean_bond_length_angstrom": 1.977, "formation_energy_ev_per_atom": -3.457, "static_dielectric_constant": 12.866, "refractive_index": 1.919, "tauc_gap_ev": 5.727, "bulk_modulus_gpa": 109.116, "shear_modulus_gpa": 50.093, "electronic_dielectric_constant": 3.595, "hse06_gap_between_levels_at_gamma_ev": 5.545, "failures": [], "structure_from_the_learned_potential": {"cubic_cell_side_angstrom": 10.738, "positions_angstrom": {"Hf": [[9.733, 4.107, 5.462], [1.277, 10.674, 4.936], [7.804, 4.05, 8.802], [8.396, 6.572, 2.847], [4.361, 1.12, 4.125], [10.543, 5.946, 10.277], [9.071, 9.722, 2.304], [7.141, 1.7, 6.34], [8.741, 1.097, 9.81], [0.455, 7.411, 5.48], [2.103, 0.848, 9.478], [2.486, 4.501, 4.458], [5.011, 6.285, 2.477], [4.655, 3.503, 10.194], [10.491, 9.145, 10.402], [9.462, 3.817, 1.678], [6.051, 5.385, 5.617], [6.526, 8.17, 0.121], [3.089, 8.119, 10.53], [8.672, 6.935, 7.621], [1.259, 7.713, 2.513], [5.365, 0.359, 0.285]], "O": [[10.057, 7.654, 3.432], [0.211, 1.804, 9.336], [9.249, 5.814, 1.138], [3.967, 1.547, 10.076], [6.814, 6.776, 1.536], [6.208, 9.6, 1.596], [8.121, 0.717, 2.801], [4.747, 6.645, 7.078], [7.071, 0.036, 10.086], [0.323, 0.07, 6.663], [2.952, 4.276, 0.023], [6.385, 3.474, 5.795], [9.823, 3.323, 7.458], [0.799, 3.65, 5.208], [4.211, 0.521, 2.042], [9.581, 10.227, 8.736], [8.809, 5.696, 9.242], [9.359, 4.931, 3.647], [2.775, 6.173, 1.948], [4.359, 3.408, 8.152], [1.647, 9.616, 9.741], [5.276, 0.969, 6.299], [8.582, 8.5, 0.653], [4.595, 9.423, 10.161], [5.468, 2.531, 3.372], [2.063, 7.432, 6.631], [5.131, 4.423, 1.567], [1.045, 7.393, 0.384], [9.998, 6.008, 6.314], [0.205, 9.28, 1.728], [0.661, 4.661, 1.134], [0.624, 4.573, 9.121], [2.998, 6.848, 8.988], [4.7, 7.209, 0.577], [10.187, 0.09, 3.995], [8.739, 2.261, 4.995], [2.545, 3.686, 2.687], [1.39, 8.862, 4.314], [1.389, 6.218, 4.156], [3.288, 10.507, 5.477], [10.216, 2.413, 2.829], [6.201, 4.597, 9.648], [3.224, 0.229, 7.965], [7.506, 2.087, 8.244], [5.989, 2.298, 0.685], [9.572, 0.149, 0.547], [7.687, 5.165, 7.054], [7.662, 8.616, 3.42], [6.75, 7.775, 8.768], [1.862, 2.662, 7.809], [5.021, 8.049, 3.433], [6.983, 7.438, 6.304], [8.841, 3.097, 10.474], [3.37, 2.832, 5.564], [5.064, 9.235, 7.172], [7.602, 3.634, 2.245], [5.776, 10.481, 4.096], [10.162, 7.626, 9.082], [4.323, 5.411, 4.417], [6.775, 5.858, 3.876], [8.308, 0.051, 6.519], [2.777, 4.98, 6.819], [2.698, 9.145, 1.771], [9.733, 8.553, 6.59], [1.869, 0.814, 0.746], [2.28, 0.765, 3.38]], "Si": [[3.091, 6.498, 7.434], [0.382, 3.155, 8.414], [9.269, 1.429, 3.672], [3.177, 3.367, 7.106], [9.647, 10.128, 7.088], [2.262, 4.653, 1.417], [4.217, 10.565, 6.822], [2.633, 0.073, 1.912], [5.864, 7.879, 7.381], [6.123, 9.189, 3.215], [6.092, 3.205, 2.059]]}}, "structure_relaxed_by_dft": {"cubic_cell_side_angstrom": 10.695, "positions_angstrom": {"Hf": [[9.64, 4.136, 5.471], [1.266, 10.681, 4.934], [7.806, 4.019, 8.726], [8.371, 6.56, 2.802], [4.327, 1.147, 4.114], [10.501, 5.929, 10.218], [9.049, 9.697, 2.347], [7.085, 1.674, 6.328], [8.667, 1.073, 9.791], [0.473, 7.402, 5.448], [2.086, 0.853, 9.441], [2.447, 4.484, 4.444], [5.006, 6.261, 2.443], [4.672, 3.478, 10.13], [10.44, 9.119, 10.384], [9.463, 3.788, 1.65], [6.019, 5.359, 5.571], [6.529, 8.177, 0.111], [3.066, 8.08, 10.505], [8.666, 6.916, 7.576], [1.269, 7.713, 2.509], [5.333, 0.342, 0.293]], "O": [[10.022, 7.654, 3.42], [0.177, 1.779, 9.316], [9.231, 5.774, 1.122], [3.953, 1.532, 10.04], [6.797, 6.748, 1.508], [6.162, 9.562, 1.613], [8.067, 0.734, 2.807], [4.737, 6.583, 7.075], [7.041, 10.594, 10.062], [0.322, 0.122, 6.673], [2.964, 4.249, 10.676], [6.321, 3.449, 5.81], [9.738, 3.277, 7.448], [0.768, 3.665, 5.232], [4.185, 0.545, 2.037], [9.524, 10.187, 8.716], [8.767, 5.684, 9.193], [9.34, 4.936, 3.643], [2.771, 6.177, 1.866], [4.345, 3.332, 8.104], [1.642, 9.581, 9.729], [5.228, 0.961, 6.301], [8.586, 8.431, 0.713], [4.556, 9.389, 10.111], [5.477, 2.522, 3.352], [2.088, 7.406, 6.594], [5.126, 4.39, 1.527], [1.007, 7.391, 0.397], [10.033, 5.999, 6.326], [0.235, 9.302, 1.748], [0.672, 4.624, 1.086], [0.619, 4.555, 9.051], [2.964, 6.787, 8.975], [4.713, 7.202, 0.561], [10.121, 0.106, 4.018], [8.667, 2.281, 4.991], [2.543, 3.69, 2.662], [1.379, 8.871, 4.308], [1.406, 6.215, 4.106], [3.262, 10.46, 5.445], [10.195, 2.41, 2.848], [6.181, 4.598, 9.531], [3.197, 0.189, 7.943], [7.432, 2.041, 8.247], [6.028, 2.268, 0.654], [9.499, 0.147, 0.578], [7.764, 5.103, 6.931], [7.624, 8.582, 3.426], [6.743, 7.752, 8.724], [1.838, 2.618, 7.774], [4.981, 8.007, 3.433], [6.965, 7.372, 6.27], [8.81, 3.089, 10.423], [3.332, 2.782, 5.517], [5.035, 9.166, 7.116], [7.604, 3.64, 2.233], [5.749, 10.458, 4.11], [10.122, 7.613, 9.037], [4.297, 5.376, 4.394], [6.754, 5.822, 3.835], [8.266, 0.041, 6.485], [2.766, 4.936, 6.795], [2.702, 9.126, 1.773], [9.713, 8.534, 6.563], [1.837, 0.844, 0.744], [2.25, 0.802, 3.372]], "Si": [[3.079, 6.449, 7.417], [0.36, 3.12, 8.38], [9.21, 1.452, 3.68], [3.157, 3.319, 7.067], [9.613, 10.103, 7.069], [2.272, 4.638, 1.373], [4.184, 10.497, 6.791], [2.6, 0.1, 1.911], [5.847, 7.825, 7.348], [6.082, 9.157, 3.233], [6.104, 3.184, 2.034]]}}, "run_times": ["melt and quench on the learned potential PET-MAD-S 1.6 (with VASP's single points, to correct its pressure), 6 runs (99 to 102 atoms): 6,690 to 8,865 s each on 4 vCPUs (AMD EPYC).", "r²SCAN+rVV10 relaxation in VASP, 6 runs (99 to 102 atoms): 327 to 824 s each on 16 vCPUs (AMD EPYC, Intel Xeon).", "r²SCAN response to a field in VASP, 4 runs (99 to 102 atoms): 761 to 1,850 s each on 16 vCPUs (AMD EPYC, Intel Xeon).", "r²SCAN+rVV10 force constants in VASP, 4 runs (99 to 102 atoms): 438 to 1,171 s each on 16 vCPUs (AMD EPYC, Intel Xeon).", "r²SCAN+rVV10 elastic constants in VASP, 5 runs (99 to 102 atoms): 766 to 1,408 s each on 16 vCPUs (AMD EPYC, Intel Xeon).", "HSE06 levels in VASP, 4 runs (99 to 102 atoms): 138 to 237 s each on 16 vCPUs (AMD EPYC, Intel Xeon).", "r²SCAN optical spectrum in VASP, 4 runs (99 to 102 atoms): 453 to 744 s each on 16 vCPUs (AMD EPYC, Intel Xeon).", "r²SCAN+rVV10 elastic constants in VASP, with no result: 1,277 s on 16 vCPUs (AMD EPYC)."]}